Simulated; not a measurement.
{"formula": "BaSrCr2O8", "space_group": "R-3", "property": "electronic permittivity and Born charges", "method": {"name": "HSE06 perturbation theory, with the ions held, on the structure from r²SCAN", "program": "dft", "known_error": "In our tests of HSE06 on 19 crystals without moments, the electronic permittivity was typically 2% from the measured one, and at worst 35% too low."}, "notes": ["The indices and the reflectance, at normal incidence, hold well below the gap and above the vibrations, and the polarisability is by Clausius and Mossotti's relation. A single permittivity is a mean over directions, and the single index and the reflectance follow from the mean electronic permittivity. The principal indices are listed lowest first, and the birefringence is their spread.", "Tensors have x along a and y in the plane of a and b, and a Born tensor is that of the atom at its site's listed position, with a row for each direction of the field. An element's sites are numbered in the structure's order.", "The structure's stability wasn't tested in HSE06.", "The remaining notes are on the crystal's structure and ground state.", "In a chromate or an alkali metal's vanadate, the gap in r²SCAN can be too wide, as four were by 15 to 23% in our tests."], "values": {"electronic_permittivity": 3.18, "refractive_index": 1.78, "principal_refractive_indices": [1.737, 1.805, 1.805], "birefringence": 0.068, "reflectance_below_the_gap": 0.079, "electronic_polarisability_Å3_per_formula_unit": 18.4, "electronic_permittivity_tensor": [[3.26, 0, 0], [0, 3.26, 0], [0, 0, 3.02]], "born_charges_e": [{"site": "Ba", "mean": 2.65, "tensor": [[2.9, -0.23, 0], [0.23, 2.9, 0], [0, 0, 2.14]]}, {"site": "Sr", "mean": 2.9, "tensor": [[2.73, 0.52, 0], [-0.52, 2.73, 0], [0, 0, 3.26]]}, {"site": "Cr", "mean": 3.15, "tensor": [[3.33, -0.05, 0], [0.05, 3.33, 0], [0, 0, 2.8]]}, {"site": "O1", "mean": -1.27, "tensor": [[-0.8, -0.02, 0], [0.02, -0.8, 0], [0, 0, -2.22]]}, {"site": "O2", "mean": -1.55, "tensor": [[-1.43, -0.94, 0.22], [-0.89, -2.13, 0.67], [0.13, 0.6, -1.09]]}]}, "structure": {"cell": {"a": 5.318, "c": 22.486}, "sites": [["Ba", "3a", 0, 0, 0], ["Sr", "3b", 0, 0, 0.5], ["Cr", "6c", 0, 0, 0.2553], ["O", "6c", 0, 0, 0.3279], ["O", "18f", 0.021, 0.3977, 0.4342]], "relaxed_in": "r²SCAN", "starting_structure": "a calculated one from the Alexandria database"}, "ground_state": {"method": "r²SCAN", "program": "dft", "energy_above_hull_meV_per_atom": 47, "magnetic_order": "none"}, "run_times": {"this_property": ["HSE06 single point (12 atoms, 16 k-points): 6 s on 16 vCPUs (AMD EPYC).", "HSE06 DFPT permittivity and Born charges with their ground state (12 atoms, 16 k-points, further k-points of its own for the field's response): 18 s on 16 vCPUs (AMD EPYC).", "Together these used 6.4 vCPU-minutes."]}}